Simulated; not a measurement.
{"formula": "Ag3Au4Ga", "space_group": "Immm", "property": "orbital make-up of the electronic states", "method": {"name": "r²SCAN, with Löwdin's projections of the states", "program": "our DFT code", "known_error": "In our tests on 61 crystals, our DFT code and VASP agreed within 0.05 eV on a centre and 1 point on a share nine times in ten, but another choice of orbitals often changes a share by 10 to 60% of itself, and typically moves a centre by 0.1 eV, or by 0.3 for an early metal's d and 0.7 for a metal's p."}, "notes": ["Our DFT code projects the states on free atoms' orbitals, made orthogonal by Löwdin's method, and our own script averages over energy, so counts and shares are approximate.", "A shell's centre is the mean energy of the middle 80% of its filled states, over all its element's atoms, and its marks are the means around their 10% and 90% points. Its count includes its share of the bonds, so a formally empty shell has one too.", "Energies are from the Fermi level, and states are counted down to −12 eV, or −17 for Ga 4s and Ga 4p. A shell may have gaps between its marks, so its centre is a mean and needn't be a level. Weight in a distant band can pull a mark far out, and the centre too.", "Densities of states are of both spins, and are converged to about 5%, except beside narrow peaks and in dips. Those at the Fermi level are averaged over about 0.1 eV, so beside a steep edge they take in its tail.", "These states are calculated without spin–orbit coupling, which would split Au 5d."], "caution": "Some of these results are doubtful; see the notes after them.", "structure": {"cell": {"a": 3.173, "b": 4.661, "c": 18.738}, "sites": [["Ag", "2a", 0, 0, 0], ["Ag", "4i", 0, 0, 0.2627], ["Au", "4j", 0.5, 0, 0.1357], ["Au", "4j", 0.5, 0, 0.3896], ["Ga", "2c", 0.5, 0.5, 0]], "relaxed_in": "r²SCAN", "starting_structure": "a calculated one from the Alexandria database"}, "values": {"filled_shells": {"Ag 4d": {"electrons_per_atom": 9.9, "centre_eV": -4.74, "lower_mark_eV": -6.2, "upper_mark_eV": -3.2}, "Au 5d": {"electrons_per_atom": 9.7, "centre_eV": -4.54, "lower_mark_eV": -6.4, "upper_mark_eV": -2.7}, "Ga 4s": {"electrons_per_atom": 1.4, "centre_eV": -6.84, "lower_mark_eV": -9.8, "upper_mark_eV": -1.2}, "Ga 4p": {"electrons_per_atom": 2.5, "centre_eV": -4.11, "lower_mark_eV": -7.7, "upper_mark_eV": -0.5}}, "states_at_the_fermi_level_per_eV_per_atom": 0.28, "mean_states_per_eV_per_atom_in_ranges_from_the_fermi_level": {"−1.5 to 0 eV": 0.29, "−0.3 to 0 eV": 0.28, "0 to 0.3 eV": 0.26, "0 to 1.5 eV": 0.26}, "shares_at_the_fermi_level_percent": {"Ga 4p": 21, "Au 5d": 15, "Ag 4d": 6, "Ga 4s": 5, "the rest": 53}, "states_at_the_fermi_level_per_eV_per_atom_of_its_element": {"Ag 4d": 0.045, "Au 5d": 0.085, "Ga 4s": 0.1, "Ga 4p": 0.46}}, "ground_state": {"method": "r²SCAN", "program": "our DFT code", "energy_above_hull_meV_per_atom": 72, "magnetic_order": "none"}, "notes_on_the_results": {"notes": ["Within 1.5 eV of the Fermi level the density of states, per eV and atom and averaged over about 0.1 eV, is highest (0.30) at −1.15 eV. Within 1.5 eV of the Fermi level it is lowest (0.23) at +0.60 eV.", "The rest of the states lies in shells that aren't named, such as most elements' outer s, or in no orbital, as between the atoms. At the Fermi level it is so large that the named shells are a poor description. Most metals' empty p shells aren't projected on, so their neighbours' counts and shares take in part of that weight.", "The remaining notes are on the crystal's structure and ground state.", "Started from a learned potential's guess instead, DFT relaxes the crystal into another form, with space group I4/mmm and 17.21 Å³ per atom, which is 33 meV per atom lower, and which the energy above the hull doesn't count."]}, "run_times": {"this_property": ["Our DFT code, r²SCAN single point with density of states (8 atoms, 11×11×11 k-mesh, 21×21×21 k-mesh for the density of states): 1.8 min on 16 vCPUs (Intel Xeon)."]}}